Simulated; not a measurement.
{"step": "cyclo[CCHCHCHCH]* → cyclo[CCCHCHCH]* + H*", "face": "PtSi(011)", "about": "Part of a network of reactions for the thermal atomic layer deposition of PtSi on itself. The slab was cut from the crystal at rev-vdW-DF2's lattice (a = 5.657, b = 3.626, c = 5.967 Å), and is 8.2 Å thick, with its lowest 50% of atoms held and Si outermost. In rev-vdW-DF2 it had the lowest surface energy of 37 endings of 9 low-index faces that aren't polar, each in its smallest cell, at chemical potentials midway between those of the film's equilibria with its two neighbouring solids. In rev-vdW-DF2's tests of this slab with Cl, CO and an adatom, a finer k-mesh than the energies' moved an energy of adsorption by up to 0.02 eV (1.4%), and more held layers by 0.11 eV (9.7%), where the percentages are of those energies' mean size.", "method": "Plane-wave PAW DFT in our DFT code. rev-vdW-DF2 made the structures and vibrations, from starts that learned potentials proposed, and r²SCAN+rVV10, optB88-vdW and RPBE are single points on those structures. optB88-vdW is close kin to rev-vdW-DF2, so their agreement shows little, and RPBE has no dispersion, so it binds large fragments too weakly. A star marks what is adsorbed. Each fragment is alone in its cell on a clean face, where a film that grows is crowded and rough. Energies are electronic, with no zero-point energy unless they say so. The slab is Pt48Si48, with its lowest 48 atoms held, in a cell of 1.58 nm² by 25 Å, with a dipole correction. Its k-mesh is 2×2 shifted for structures and 2×2 shifted for energies, which are extrapolated from a Gaussian smearing of 0.2 eV. Each energy had a search for lower electronic states. rev-vdW-DF2's also tested for a magnet, and the other methods have spin only where it found one. Wavenumbers are with the slab held still, so by the reduced mass the stretch of a bond to one of its atoms is too low, by up to about half where that atom is much the lighter. Reactants and products are each at their lowest found, and apart, from runs that aren't among those timed here. Atoms count as bonded within 1.22 times the sum of their covalent radii plus 0.1 Å, and hollows of different stacking aren't told apart.", "search": "The learned potential PET-MAD began 18 scans and 40 guesses with the bonds half made, and refined the lowest, which it also tried at 24 other places. Another learned potential climbed from 32 copies of the lowest tops. DFT tried 2 of the lowest paths, and a lower one may exist. Moves between sites and conformers are taken to be faster than the step. One calculator jumped between all these structures, which is the likely cause of any warning on its trajectory's energy.", "known_errors": ["Against 15 barriers of small molecules on Ru, Rh, Ir and NiAl, derived from measurements (three are those of functionals that match molecular beams, one of them RPBE), the mean absolute error was 0.41 eV (46% of the mean size) in rev-vdW-DF2, 0.50 (55%) in r²SCAN+rVV10, 0.35 (39%) in optB88-vdW and 0.16 (18%) in RPBE. On average rev-vdW-DF2 put the 7 from the gas 0.56 eV (77%) too low, the 5 splittings on the surface 0.29 eV (31%) too low and the 3 recombinations 0.28 eV (22%) too high. In rev-vdW-DF2, 29 differences between them of over 0.2 eV (0.87 on average) were 58% off, and 86% had the right sign. So rev-vdW-DF2 missed our pass mark (0.2 eV and 25%, with differences under 50% off and 85% right in sign). RPBE met it. Trends between faces are barely tested. No measured case had a halogen, a precursor or a large ligand, or was on Mo or a silicide.", "A random 162 steps were searched again on PET-MAD alone, about three times as hard and from another seed. In rev-vdW-DF2 its top was over 0.1 eV lower (about 14% of a typical barrier) in 24, and that much higher in 11. Only 10 of the lower ones were converged saddles that lead to the products, and those were at most 0.5 eV lower.", "As a test of the program alone, VASP made r²SCAN+rVV10 single points on the same structures for 1099 steps of smaller fragments without spin. Its barriers differed from our DFT code's by a mean 0.004 eV (0.6% of their mean size), and by at most 0.03."], "outcome": "The top is a saddle that was converged on DFT's forces, with a negative curvature along its mode. DFT relaxations from its two sides gave the structures before and after it. Those could stop at 0.05 eV/Å, so either may be a shelf and no true minimum.", "top_above_the_reactants_eV": {"rev-vdW-DF2": 1.33, "r²SCAN+rVV10": 1.39, "optB88-vdW": 1.39, "RPBE": 1.26, "range": "0.13 eV, 10% of their mean size (0.06 eV without RPBE)"}, "reaction_energy_eV": {"rev-vdW-DF2": 0.07, "r²SCAN+rVV10": -0.05, "optB88-vdW": 0.07, "RPBE": -0.06, "range": "0.13 eV, of values near zero (0.12 eV without RPBE)", "signs": "differ"}, "rates": {"about": "By transition-state theory, at kT/h over the highest in free energy of the top and the two sides, with no tunnelling, diffusion or count of equivalent paths. Where two fragments meet, a constant is per site, and is to be multiplied by both coverages. The adsorbate's atoms vibrate harmonically on a rigid slab, with imaginary modes and those under 50 cm⁻¹ raised to that, which understates the entropy of what is loosely bound.", "°C": [200, 300, 400], "forward": {"rev-vdW-DF2_zero_point_change_to_the_top_eV": -0.17, "rev-vdW-DF2_prefactor_over_the_top_at_300_°C_per_s": "6.0e+12", "log10_rate_constant_per_s": {"rev-vdW-DF2": [0.5, 2.7, 4.2], "r²SCAN+rVV10": [-0.2, 2.1, 3.8], "optB88-vdW": [-0.2, 2.1, 3.8], "RPBE": [1.1, 3.2, 4.7], "range": [1.3, 1.1, 0.9], "range_without_RPBE": [0.7, 0.6, 0.4]}}, "backward": {"rev-vdW-DF2_zero_point_change_to_the_top_eV": -0.07, "rev-vdW-DF2_prefactor_over_the_top_at_300_°C_per_s": "5.5e+12", "log10_rate_constant_per_s": {"rev-vdW-DF2": [0.1, 2.3, 3.9], "r²SCAN+rVV10": [-1.9, 0.7, 2.5], "optB88-vdW": [-0.6, 1.8, 3.5], "RPBE": [-0.6, 1.8, 3.4], "range": [2.0, 1.6, 1.4], "range_without_RPBE": [2.0, 1.6, 1.4]}}}, "in_rev-vdW-DF2": {"apart": {"cyclo[CCHCHCHCH]*": "C to 1 Si (×2)", "cyclo[CCCHCHCH]*": "C to 1 Si (×2)", "H*": "H to 1 Si"}, "along_the_path": {"before": {"eV_against_the_top_on_the_structures_mesh": -1.32, "parting_C8–H9_Å": 1.1, "bonded": "C to 1 Si (×2)"}, "top": {"eV_against_the_top_on_the_structures_mesh": 0.0, "parting_C8–H9_Å": 1.62, "bonded": "C to 1 Si (×2); H to 1 Pt"}, "after": {"eV_against_the_top_on_the_structures_mesh": -0.33, "parting_C8–H9_Å": 2.74, "bonded": "C to 1 Si (×2); H to 1 Pt"}}, "at_the_top": {"bonds_to_the_slab_Å": {"C1–Si(s)": [1.85], "C8–Si(s)": [1.88], "H9–Pt(s)": [1.74]}, "own_bonds_Å": {"C1–C2": 1.39, "C2–H3": 1.09, "C2–C4": 1.43, "C4–H5": 1.09, "C4–C6": 1.4, "C6–H7": 1.09, "C1–C8": 1.53, "C6–C8": 1.42}, "bader_charge_e": -1.39, "bader_charges_e": {"C1": -0.76, "C2": -0.02, "H3": 0.04, "C4": -0.02, "H5": 0.04, "C6": -0.03, "H7": 0.04, "C8": -0.77, "H9": 0.09}, "work_function_eV": {"clean": 5.07, "with_it": 4.81}, "d_band_centre_of_the_bonded_atoms_when_clean_eV": -3.28, "largest_move_of_a_slab_atom_Å": 0.17, "wavenumbers_cm-1": "785i 47 148 176 275 323 330 556 593 738 780 804 815 867 894 973 1037 1073 1130 1177 1240 1328 1387 1458 3107 3120 3131", "structure_Å": "C1 0.00 0.00 1.55; C2 0.33 0.18 2.88; H3 1.19 0.76 3.24; C4 -0.67 -0.41 3.70; H5 -0.67 -0.39 4.79; C6 -1.65 -0.99 2.90; H7 -2.52 -1.54 3.25; C8 -1.30 -0.81 1.54; H9 -1.95 0.26 0.50; Si(s) 0.54 0.74 -0.06; Si(s) -1.75 -1.74 -0.03; Pt(s) -1.68 0.58 -1.19"}}, "run_times": ["a search for a fragment's poses with the learned potential PET-MAD (105 atoms): 623 s on 16 vCPUs (AMD EPYC).", "a search for a step's saddles with the learned potential PET-MAD (105 atoms): 2,389 s on 16 vCPUs (Intel Xeon).", "rev-vdW-DF2 search for a saddle and its ends in our DFT code, with the learned potential PET-MAD choosing the steps (105 atoms): 1,505 s on 16 vCPUs (Intel Xeon).", "rev-vdW-DF2 relaxation of a slab in our DFT code (96 atoms): 43 s on 16 vCPUs (AMD EPYC).", "rev-vdW-DF2 single point on a slab in our DFT code, with a search for lower electronic states, 3 runs (96 to 105 atoms): 25 to 633 s each on 16 vCPUs (AMD EPYC, Intel Xeon).", "r²SCAN+rVV10 single point on a slab in our DFT code, with a search for lower electronic states, 2 runs (96 to 105 atoms): 137 to 151 s each on 16 vCPUs (AMD EPYC).", "optB88-vdW single point on a slab in our DFT code, with a search for lower electronic states, 2 runs (96 to 105 atoms): 42 to 215 s each on 16 vCPUs (AMD EPYC, Intel Xeon).", "RPBE single point on a slab in our DFT code, with a search for lower electronic states, 2 runs (96 to 105 atoms): 25 to 38 s each on 16 vCPUs (AMD EPYC).", "searches for saddles and their ends with a learned potential, and not DFT (105 atoms): 26 s on one shared H100.", "rev-vdW-DF2 force constants of an adsorbate by finite differences in our DFT code, 2 runs (105 atoms): 1,421 to 2,676 s each on 16 vCPUs (Intel Xeon)."]}